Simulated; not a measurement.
{"formula": "WO3", "space_group": "P6_3/mcm", "property": "relaxed structure and formation energy", "method": {"name": "r²SCAN", "program": "our DFT code", "known_error": "On oxides and halides in our tests, it missed measured formation enthalpies by 0.07 eV per atom and volumes by 1% on average. Its competing phases and elements may have used any of our builds. Put on one zero, their energies agreed within 0.13 meV per atom in nine of ten, but about one magnetic run in fifty ended in another state."}, "notes": ["The values with spin–orbit coupling rest on a further run, with no atom moved. All the others leave it out. In our tests on six compounds, our DFT code and VASP differed by 0.01 eV per atom on average in the coupling's effect on the formation energy.", "The hull is built from a list of measured and predicted phases of these elements, in the same method. Most of those were relaxed by a learned potential and then loosely by DFT, which in a few left the potential's cell as it was.", "In our tests the cohesive energies of 22 transition metals missed by 0.4 eV per atom on average, and a compound carries its elements' errors in proportion.", "A label such as O1 counts that element's sites, in the structure's order.", "The formation energy is relative to bcc W and O₂ molecules.", "The gap in r²SCAN is typically 20 to 30% too narrow, by our tests."], "caution": "Some of these results are doubtful; see the notes after them.", "structure": {"cell": {"a": 7.453, "c": 7.498}, "sites": [["W", "6g", 0.464, 0, 0.25], ["O", "6f", 0.5, 0, 0], ["O", "12j", 0.2076, 0.7841, 0.25]], "relaxed_in": "r²SCAN", "before_relaxation": {"source": "a calculated one from the Materials Project", "space_group": "P6_3/mcm", "cell": {"a": 7.457, "c": 7.536}, "sites": [["W", "6g", 0.4669, 0, 0.25], ["O", "6f", 0.5, 0, 0], ["O", "12j", 0.2076, 0.7835, 0.25]]}}, "values": {"formation_energy_eV_per_atom": -2.298, "energy_above_hull_meV_per_atom": 15, "cohesive_energy_eV_per_atom": 6.42, "band_gap_eV": 1.53, "gap_is_direct": true, "least_direct_gap_eV": 1.53, "density_g_per_cm3": 6.4, "volume_Å3_per_atom": 15.03, "magnetic_order": "none", "formation_energy_with_spin_orbit_eV_per_atom": -2.283, "band_gap_with_spin_orbit_eV": 1.48, "least_direct_gap_with_spin_orbit_eV": 1.48, "dimensions_of_bonding": 3, "is_polar": false, "nearest_neighbours_Å": {"W–O": 1.78}, "neighbours": {"W": "6 O (2 at 1.78, 2 at 1.89 and 2 at 2.10 Å) [WO₆ octahedron, uneven bonds, angles 79 to 103°]", "O1": "2 W at 1.89 Å (180° apart)", "O2": "2 W at 1.78 and 2.10 Å (151° apart)"}, "shortest_distances_of_other_pairs_Å": {"W–W": 3.76}, "lowest_mixture_of_other_formulas": [{"formula": "W25O73", "space_group": "P2/c", "share_of_atoms": 0.98, "formation_energy_eV_per_atom": -2.31, "structure_is_from": "the Materials Project"}, {"formula": "O2", "space_group": "C2/m", "share_of_atoms": 0.02, "formation_energy_eV_per_atom": -0.028, "structure_is_from": "the Materials Project"}], "energy_above_that_mixture_meV_per_atom": -33}, "measured": ["Measured on WO3 (P21/c): band gap 2.7 eV.", "Measured on WO3 (P21/c): band gap 2.8 eV (n-type).", "Measured on WO3 (P21/c): cohesive energy 2439.8 kJ/mol (enthalpy of atomisation at 298.15 K).", "Measured on WO3 (P21/c): cohesive energy 2439.8 kJ/mol (atomisation enthalpy at 298 K).", "Measured on WO3 (P21/c): cohesive energy 2439.8 kJ/mol (standard enthalpy of atomisation at 298 K).", "Measured on WO3 (P21/c): density 7.16 g/cm³.", "Measured on WO3 (monoclinic, P21/c): density 7.2 g/cm³.", "Measured on WO3 (P21/c): formation enthalpy -2.1839 eV/atom (298 K, yellow form).", "Measured on WO3 (P21/c): formation enthalpy -842.9 kJ/mol.", "Measured on WO3 (P21/c): formation enthalpy -201.45 kcal/mol (298 K, yellow form).", "Measured on WO3 (P21/c): smallest direct gap 3.5 eV (direct optical gap, photoelectrochemical).", "Measured on WO3 (P21/c): volume 13.24 Å³/atom (diffraction)."], "notes_on_the_results": {"notes": ["A learned potential took the relaxation's first steps, and DFT finished it. Its relaxation looked for no distortion of lower symmetry, except any that an order of spins or orbitals brings. A separate calculation of its harmonic phonons, in the same method, gave an imaginary mode. That may mean that the crystal would distort at 0 K. These values are for the structure as given.", "Through its 6 O, W shares corners with 6 W (W–O–W 151 to 180°).", "The crystal lies 15 meV per atom above another structure of this formula, a measured one (COD 2106293) in space group P-1. That structure has a formation energy of −2.313 eV per atom and 13.4 Å³ per atom, and is listed with 32 atoms in its primitive cell. On its own mesh of k-points, that structure's gap is 2.1 eV in r²SCAN.", "No moments survive from a start with parallel spins.", "The band gap is direct, at Γ."]}, "run_times": {"relaxation_and_ground_state": ["The learned potential PET-MAD, first guess at the structure, which DFT may not use (24 atoms): 10 s on 4 vCPUs (AMD EPYC).", "Our DFT code, r²SCAN single point, 3 runs (24 atoms): from 8 s (3×3×3 k-mesh) to 13 s (5×5×5 k-mesh) on 4 vCPUs (AMD EPYC), summing to 33 s.", "Our DFT code, r²SCAN relaxation (24 atoms, 3×3×3 k-mesh, 5 steps): 11 s on 4 vCPUs (AMD EPYC).", "Our DFT code, r²SCAN single point with band energies (24 atoms, 3×3×3 k-mesh, bands at 28 k-points): 7 s on 16 vCPUs (AMD EPYC).", "Our DFT code, r²SCAN single point with band energies (24 atoms, 3×3×3 k-mesh, bands at 3 k-points): 9 s on 4 vCPUs (AMD EPYC).", "Our DFT code, r²SCAN+SOC single point with band energies (24 atoms, 3×3×3 k-mesh, bands at 7 k-points): 13 s on 16 vCPUs (AMD EPYC).", "Together these used 9.5 vCPU-minutes."]}}